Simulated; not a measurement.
{"formula": "Rb2HgNp3O12", "space_group": "C2/m", "property": "band gap", "method": {"name": "HSE06, without phonons or spin–orbit coupling", "program": "dft", "known_error": "We have no test on such magnets, and in our tests on four magnetic dioxides of actinides HSE06 missed the measured gap by 0.3 eV on average."}, "notes": ["The least direct gap is taken within one spin.", "Spin–orbit coupling, which is left out, splits a partly filled f shell, and may change this gap markedly.", "Coordinates of k are in the reciprocal axes of the conventional cell.", "The remaining notes are on the crystal's structure and ground state.", "A partly filled 5f shell has several states in r²SCAN, and a calculation can end in one that is up to 0.1 eV per atom above the lowest, with another gap and another ranking of the magnetic orders. An order of the 5f electrons can distort a crystal far more here than it really does: in our tests it strained a cubic one by 3.5%.", "The ground state's moments on neptunium are the spins alone, without the orbital moments that spin–orbit coupling brings. The real moments on neptunium, and their order, may be quite different, or they may vanish.", "r²SCAN puts the filled 5f levels of neptunium too high and the empty ones too low, so the real gap may be much wider than r²SCAN's, as it was by 1.5 to 2 eV in our tests of three dioxides.", "r²SCAN can choose the wrong magnetic order, or give one to a crystal that really has none."], "caution": "The crystal's structure or ground state is in some doubt; see the notes after the results.", "structure": {"cell": {"a": 12.923, "b": 7.907, "c": 7.336, "beta": 120.52}, "sites": [["Rb", "4i", 0.358, 0, 0.5905], ["Hg", "2a", 0, 0, 0], ["Np", "2c", 0, 0, 0.5], ["Np", "4e", 0.25, 0.25, 0], ["O", "4i", 0.0755, 0, 0.3162], ["O", "4i", 0.2485, 0, 0.1035], ["O", "8j", 0.121, 0.188, 0.6802], ["O", "8j", 0.1315, 0.3063, 0.0502]], "relaxed_in": "r²SCAN", "starting_structure": "a calculated one from the Alexandria database"}, "values": {"band_gap_eV": 2.7, "gap_type": "between opposite spins", "valence_top_at": "zone-boundary point k = (1, 0, −0.5)", "conduction_bottom_at": "Γ", "least_direct_gap_eV": 2.74, "least_direct_gap_at": "zone-boundary point k = (1, 0, −0.5)", "band_gap_with_spin_orbit_eV": null}, "ground_state": {"method": "r²SCAN", "program": "dft", "energy_above_hull_meV_per_atom": 32, "band_gap_eV": 0.81, "band_gap_with_spin_orbit_eV": 0.57, "magnetic_order": "ferromagnetic", "kind_of_order_is_decided_in_this_method": false}, "notes_on_the_results": {"notes": ["The valence top is in the minority spin, and the conduction bottom in the other.", "HSE06 with spin–orbit coupling isn't set up here for magnets. The change that the coupling makes in r²SCAN would leave a gap of 2.46 eV, but what it does to this partly filled shell there needn't hold in HSE06.", "The remaining notes are on the crystal's structure and ground state.", "The crystal's relaxation moved far from the starting structure.", "The crystal's relaxation began in space group R-3m with 18 atoms in the primitive cell, and didn't keep that symmetry.", "The magnetic order is undecided, since the lowest states are too close to rank with confidence."]}, "run_times": {"this_property": ["HSE06 single point with band energies, 2 runs (18 atoms, 3×3×3 k-mesh, bands at 5 k-points, spin-polarised): 2.9 to 6.6 min each on 16 vCPUs (Intel Xeon).", "PBEsol+U single point, 2 runs (18 atoms, 2×2×2 k-mesh, spin-polarised): 17 to 19 s each on 4 vCPUs (Intel Xeon).", "PBEsol+U search for the lowest filling of the orbitals (18 atoms, 2×2×2 k-mesh, spin-polarised, light settings): 2.7 min on 4 vCPUs (Intel Xeon).", "Together these used 2.8 vCPU-hours."]}}